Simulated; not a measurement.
{"formula": "Lu5GaS9", "space_group": "P-1", "property": "point defect", "of": {"defect": "Lu on Ga's site"}, "method": {"name": "HSE06 supercell at one k-point, with the atoms held where r²SCAN left them after a search in PBEsol, and corrected for its size", "program": "VASP 6.6.1, with our DFT code for the band gap and the permittivities, and pydefect 0.10.1 for the correction", "known_error": "This sort of defect wasn't checked systematically, but donors' levels deeper than 0.1 eV were 0.3 eV from measured ones on average, and anion vacancies' 0.5 eV; it binds localised holes less deeply than our study in r²SCAN, by up to 2 eV in the widest gaps."}, "notes": ["Charges from +4 to −2 were calculated, in a supercell of 60 atoms whose images lie 11.4 Å apart. There, at one mean-value k-point, away from Γ, VASP relaxed 27 defect structures with PBEsol, and then, with r²SCAN, the best at each charge that the defect held. A relaxation stops, often at its first step in the second functional, once it is predicted to gain under 4 meV more in the first or 8 meV in the second, and that gain is counted. One that runs out of steps may have up to 50 meV left. The size correction (after Kumagai and Oba) uses a static permittivity of 12.2 to 13.5 by axis.", "An electron that might trap itself beside it wasn't sought.", "The remaining notes are on the crystal's structure and ground state.", "The gap in r²SCAN is typically 20 to 30% too narrow, by our tests."], "caution": "Some of these results are doubtful; see the notes after them.", "values": {"stable_charges": null, "transition_levels": null}, "structure": {"cell": {"a": 7.745, "b": 10.045, "c": 10.147, "alpha": 106.29, "beta": 100.27, "gamma": 101.86}, "sites": [["Lu", "2i", 0.0358, 0.1891, 0.4565], ["Lu", "2i", 0.1375, 0.8537, 0.2227], ["Lu", "2i", 0.2486, 0.4896, 0.0101], ["Lu", "2i", 0.3097, 0.8218, 0.8782], ["Lu", "2i", 0.361, 0.1575, 0.7668], ["Ga", "2i", 0.3772, 0.5978, 0.4747], ["S", "2i", 0.0484, 0.6678, 0.9572], ["S", "2i", 0.0869, 0.9819, 0.8147], ["S", "2i", 0.1396, 0.3217, 0.7359], ["S", "2i", 0.1884, 0.6634, 0.6097], ["S", "2i", 0.2324, 0.0038, 0.4942], ["S", "2i", 0.3258, 0.3508, 0.3996], ["S", "2i", 0.3493, 0.6766, 0.2794], ["S", "2i", 0.418, 0.9923, 0.1545], ["S", "2i", 0.4801, 0.3338, 0.0393]], "relaxed_in": "r²SCAN", "starting_structure": "a measured one from the Crystallography Open Database"}, "ground_state": {"method": "r²SCAN", "program": "our DFT code", "energy_above_hull_meV_per_atom": 0, "magnetic_order": "none"}, "notes_on_the_results": {"notes": ["VASP then ran HSE06 on four of the defect's structures and on the perfect cell, with the atoms held. Those are the states that were stable in r²SCAN or might become so, and the hybrid hasn't tested any other charge. The valence-band top is the perfect cell's highest level, moved by r²SCAN's step from its k-point to the true top, and the gap of 2.8 eV is HSE06's by our DFT code.", "Its levels in HSE06 aren't settled, since the study in r²SCAN, with self-interaction taken out, traps a hole on it, and the hybrid binds it less than that study does, and by under 0.6 eV if at all, on a structure from that study.", "Counting from the valence-band top, the study from r²SCAN's energies, in the same gap, has (+1/0) at 0.87 eV. That study's energy at a charge of +1 isn't plain r²SCAN's, whose self-interaction tends to spread a carrier. The trapped hole's energy is taken from its orbital, as calculated in the same structure without that carrier.", "These further numbers aren't settled. By HSE06's own states, at +4, +2, +1 and 0, (+4/+2) lies 0.09 eV above the valence-band top, (+2/+1) lies 0.50 eV above the valence-band top and (+1/0) lies 0.52 eV above the valence-band top."]}, "run_times": {"this_property": ["Our DFT code, r²SCAN single point (30 atoms, 12 k-points): 46 s on 4 vCPUs (Intel Xeon).", "Our DFT code, HSE06 single point (30 atoms, 12 k-points): 3.4 min on 32 vCPUs (Intel Xeon).", "Our DFT code, r²SCAN single point with band energies (30 atoms, 36 k-points, bands at 4 k-points): 12 s on 16 vCPUs (AMD EPYC).", "Our DFT code, r²SCAN DFPT Γ-point phonons, permittivity and Born charges with their ground state (30 atoms, 36 k-points, further k-points of its own for the field's response): 5.4 min on 16 vCPUs (AMD EPYC).", "pydefect, finite-size charge corrections, 33 runs: 1 to 5 s each on 4 vCPUs, summing to 85 s.", "Its runs, timed or not, include those on the perfect crystal, and the semilocal search for the defect's structures."]}}